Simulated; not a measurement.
{"formula": "TlIBr", "space_group": "I4/mmm", "property": "spin–orbit splittings at the band edges", "method": {"name": "r²SCAN with spin–orbit coupling", "program": "dft", "known_error": "In our tests on 11 semiconductors with no atom heavier than tellurium, r²SCAN's split-off energies were typically 5% under the measured ones (in Carrier and Wei, arXiv:cond-mat/0403409), while its gaps are usually too narrow, and its spin splittings have had only one test against measurement (Sakano et al., arXiv:1205.3005)."}, "notes": ["The bands, and so the gap, were made self-consistent with spin–orbit coupling, with no atom moved.", "The crystal has an inversion, which with time reversal keeps every level twofold, so no band's spins are split.", "Coordinates of k are in the reciprocal axes of the conventional cell.", "The remaining notes are on the crystal's structure and ground state.", "The gap of a halide in r²SCAN+rVV10 is typically 25 to 35% too narrow, by our tests.", "With spin–orbit coupling a gap in r²SCAN+rVV10 is usually too narrow, so it needn't be nearer the real one than the gap without."], "structure": {"cell": {"a": 4.482, "c": 22.826}, "sites": [["Tl", "4e", 0, 0, 0.1593], ["I", "4e", 0, 0, 0.4392], ["Br", "4e", 0, 0, 0.3014]], "relaxed_in": "r²SCAN+rVV10", "starting_structure": "a calculated one, made by putting other elements into a structure from the Materials Project or the Crystallography Open Database and relaxing it with the learned potential PET-OMat"}, "values": {"r²SCAN_gap_without_the_coupling_eV": 1.84, "r²SCAN_gap_with_the_coupling_eV": 1.57, "valence_top_at": "zone-boundary point k = (0, 0, 1)", "conduction_bottom_at": "Γ", "valence_spin_splitting_meV": 0, "valence_spin_splitting_coefficient_α_eV_Å": 0, "conduction_spin_splitting_meV": 0, "conduction_spin_splitting_coefficient_α_eV_Å": 0}, "ground_state": {"method": "r²SCAN+rVV10", "program": "dft", "energy_above_hull_meV_per_atom": 13, "magnetic_order": "none"}, "notes_on_the_results": {"notes": ["Without the coupling, neither edge is a threefold level that lies clear of the other bands, so no split-off energy is given."]}, "run_times": {"this_property": ["r²SCAN single point, 2 runs (6 atoms): 6 s (243 k-points) and 9 s (49 k-points) on 4 vCPUs (Intel Xeon).", "r²SCAN single point with band energies, 3 runs (6 atoms, 49 k-points): from 9 s (bands at 23 k-points) to 14 s (bands at 11 k-points) on 4 vCPUs, summing to 35 s.", "r²SCAN+SOC single point with band energies (6 atoms, 49 k-points, with a search for the band edges over many further k-points): 7 s on 16 vCPUs (AMD EPYC).", "Together these used 5.2 vCPU-minutes."]}}